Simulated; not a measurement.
{"material": "amorphous Si₉₀N₁₀ at 2.335 g/cm³", "family": "covalent amorphous films", "design": {"base": "Si", "second": "N", "second_percent": 10, "third": null, "third_percent": 0, "fourth": null, "fourth_percent": 0, "packing": 97}, "nominal_atomic_percent": {"N": 10.0, "Si": 90.0}, "method": "One cell of this glass, which learned potentials quenched from the melt and DFT then relaxed. One cell's values scatter about the glass's. Springs hindered gas molecules from forming while it was hot, and where there is Si they also hinder any O from bonding to C or H. The density is an input. So fast a quench leaves far more dangling bonds than a real film has, and the composition may really crystallise or unmix. VASP then calculated the cells in r²SCAN+rVV10 at one k-point, without spin. A cell counts as relaxed if no force is over 0.15 eV/Å. A learned potential proposes how the ions follow a strain or a field, and directions in which it slides are pinned. That can leave one cell's modulus a fifth too high. The moduli are Voigt's averages, an upper bound. Neighbours are counted within 0.4 Å of the sum of their covalent radii but not across four-membered rings, and their means are over the atoms other than hydrogen. The mean bond length averages each kind of bond's median, and leaves out bonds to hydrogen. The formation energy is from the elements' crystals and molecules, whose runs had their own cutoff and k-meshes, with no correction. The electrons' responses are plain r²SCAN's. The spectrum is of independent electrons on a finer mesh, with the empty bands raised by HSE06's shift. The index is at 633 nm, from ε∞ in a finite field, with that spectrum's dispersion. A defect's absorption can pull a cell's index below √ε∞.", "check_against_measurements": {"summary": "Against measurements on deposited films, at their measured densities, this method's mean error, and its root-mean-square error in a change, were: Young's modulus 15% high and 31% (9 cases, and 4 with no value); index 31% high and 76% (10 cases, and 7 with no value); dielectric constant κ 4% low and 23% (13 cases, and 1 with no value). Over amorphous materials of all sorts, they were 1% high and 2% for 50 bond lengths, and 1% high and 13% for 53 coordination numbers. The index did no better than predicting no change. No formation energy or thermal conductivity was compared.", "properties": {"Young's modulus": {"bar": "missed, with an error in a change of 31%, against a bar of 22% and 143% for predicting no change", "least_change_taken_as_resolved": "37%"}, "dielectric constant κ": {"bar": "missed, with an error in a change of 23%, against a bar of 15% and 40% for predicting no change", "least_change_taken_as_resolved": "27%"}, "mean bond length": {"bar": "missed, with an error in a change of 2.7% among films, against a bar of 2% and 22% for predicting no change", "least_change_taken_as_resolved": "4%"}, "mean coordination number": {"bar": "missed, with an error in a change of 13% (15% among films), against a bar of 10% and 69% for predicting no change", "least_change_taken_as_resolved": "17%"}}, "failed": {"refractive index": "an error in a change of 76%, against a bar of 3.5% and 18% for predicting no change"}}, "atoms_in_the_cell": {"N": 10, "Si": 90}, "density_g_per_cm3": 2.335, "youngs_modulus_gpa": 126.149, "mean_coordination": 3.9, "mean_bond_length_angstrom": 2.277, "formation_energy_ev_per_atom": 0.072, "pressure_gpa": -1.395, "bulk_modulus_gpa": 77.481, "shear_modulus_gpa": 51.337, "hse06_gap_between_levels_at_gamma_ev": 0.631, "failures": ["It gave no response to a field. Its gap in r²SCAN is under 0.25 eV, which is too narrow for a finite field."], "structure_from_the_learned_potential": {"cubic_cell_side_angstrom": 12.379, "positions_angstrom": {"N": [[8.231, 3.939, 6.77], [2.677, 11.035, 2.92], [11.758, 0.875, 8.783], [7.779, 4.936, 9.49], [7.773, 2.75, 11.344], [11.1, 2.593, 11.077], [6.512, 0.231, 10.392], [9.22, 0.707, 10.043], [7.198, 2.303, 8.683], [9.846, 3.225, 9.021]], "Si": [[9.329, 2.99, 5.719], [7.276, 3.774, 2.043], [8.809, 8.218, 9.417], [3.584, 5.266, 2.999], [5.779, 12.234, 6.77], [12.306, 0.723, 2.978], [7.373, 5.832, 0.653], [12.103, 9.548, 7.99], [6.89, 9.603, 11.794], [6.956, 6.975, 6.817], [4.985, 0.809, 11.044], [1.588, 4.037, 10.745], [7.397, 0.278, 3.457], [12.247, 5.471, 10.077], [4.799, 3.937, 6.495], [5.837, 1.966, 2.813], [3.74, 11.407, 11.862], [4.903, 8.411, 7.066], [5.772, 7.626, 12.299], [0.626, 10.666, 0.1], [7.66, 1.472, 10.128], [0.829, 4.348, 5.078], [0.773, 8.189, 2.987], [7.882, 11.223, 6.304], [6.067, 10.671, 3.003], [4.9, 10.579, 8.187], [3.76, 3.993, 0.997], [6.521, 10.914, 9.849], [9.104, 0.551, 5.22], [9.918, 10.189, 3.246], [5.708, 1.994, 7.784], [11.136, 11.742, 4.542], [2.155, 3.129, 8.712], [4.814, 1.913, 0.712], [3.711, 8.591, 5.024], [7.717, 0.174, 1.156], [3.856, 1.59, 9.154], [8.363, 4.292, 4.013], [8.171, 4.475, 11.148], [1.531, 8.67, 9.335], [2.951, 11.841, 8.662], [1.377, 8.408, 5.228], [0.373, 10.515, 5.97], [2.198, 6.789, 0.157], [7.121, 6.495, 9.119], [10.526, 1.754, 9.661], [9.817, 6.087, 3.937], [8.395, 2.287, 0.555], [0.437, 1.761, 7.66], [9.287, 9.66, 11.55], [9.502, 11.112, 1.147], [3.51, 7.36, 8.684], [8.773, 7.224, 2.12], [11.432, 8.916, 12.246], [9.681, 11.402, 9.998], [11.989, 4.961, 3.187], [10.514, 7.698, 7.822], [4.69, 7.364, 3.258], [11.909, 11.548, 9.358], [1.459, 6.107, 2.268], [11.499, 12.294, 0.904], [5.033, 6.698, 10.317], [10.41, 4.108, 10.512], [2.106, 9.824, 1.807], [6.927, 8.437, 3.194], [8.262, 3.638, 8.441], [12.107, 2.922, 2.012], [3.065, 5.217, 7.669], [6.95, 4.802, 5.855], [0.468, 7.479, 11.071], [1.283, 6.241, 6.384], [3.735, 1.714, 3.879], [11.568, 3.509, 6.583], [3.804, 8.208, 1.189], [1.719, 10.804, 10.385], [9.159, 7.534, 5.91], [3.95, 10.695, 4.074], [3.142, 3.738, 4.747], [1.618, 2.998, 0.509], [2.698, 0.882, 0.53], [3.517, 5.211, 11.402], [8.329, 10.334, 8.461], [2.219, 0.337, 2.705], [10.935, 8.412, 2.11], [1.758, 12.311, 6.695], [8.326, 9.401, 4.82], [11.837, 5.692, 7.77], [10.772, 2.069, 0.307], [5.83, 11.18, 0.757], [3.84, 0.111, 5.514]]}}, "structure_relaxed_by_dft": {"cubic_cell_side_angstrom": 12.379, "positions_angstrom": {"N": [[8.233, 3.971, 6.777], [2.661, 11.019, 2.947], [11.756, 0.881, 8.752], [7.785, 4.943, 9.503], [7.768, 2.759, 11.337], [11.111, 2.59, 11.065], [6.523, 0.235, 10.391], [9.225, 0.713, 10.025], [7.216, 2.324, 8.686], [9.869, 3.252, 9.017]], "Si": [[9.323, 3.011, 5.728], [7.277, 3.753, 2.051], [8.76, 8.223, 9.354], [3.571, 5.234, 3.022], [5.776, 12.257, 6.758], [12.305, 0.725, 2.987], [7.358, 5.819, 0.665], [12.057, 9.534, 8.002], [6.906, 9.622, 11.817], [6.952, 6.997, 6.834], [4.984, 0.8, 11.049], [1.592, 4.018, 10.729], [7.414, 0.236, 3.448], [12.256, 5.493, 10.107], [4.801, 3.952, 6.478], [5.84, 1.942, 2.829], [3.77, 11.35, 11.838], [4.91, 8.444, 7.078], [5.773, 7.634, 12.315], [0.686, 10.728, 0.092], [7.667, 1.48, 10.124], [0.823, 4.354, 5.086], [0.781, 8.178, 2.974], [7.85, 11.215, 6.273], [6.047, 10.654, 3.014], [4.913, 10.609, 8.197], [3.761, 3.965, 1.007], [6.53, 10.914, 9.858], [9.106, 0.547, 5.233], [9.928, 10.175, 3.249], [5.741, 2.009, 7.77], [11.132, 11.745, 4.544], [2.16, 3.13, 8.678], [4.812, 1.876, 0.722], [3.703, 8.583, 5.046], [7.691, 0.179, 1.117], [3.881, 1.614, 9.135], [8.347, 4.297, 4.013], [8.18, 4.473, 11.153], [1.517, 8.703, 9.334], [2.963, 11.862, 8.678], [1.371, 8.407, 5.229], [0.362, 10.502, 5.977], [2.202, 6.762, 0.162], [7.088, 6.486, 9.138], [10.536, 1.76, 9.644], [9.816, 6.078, 3.939], [8.406, 2.282, 0.536], [0.442, 1.766, 7.632], [9.297, 9.658, 11.457], [9.508, 11.175, 1.192], [3.502, 7.389, 8.702], [8.766, 7.232, 2.105], [11.45, 8.978, 12.274], [9.679, 11.406, 9.934], [11.988, 4.941, 3.18], [10.525, 7.676, 7.822], [4.666, 7.329, 3.301], [11.91, 11.554, 9.34], [1.46, 6.085, 2.271], [11.525, 12.307, 0.904], [5.01, 6.69, 10.341], [10.426, 4.121, 10.517], [2.125, 9.814, 1.809], [6.905, 8.416, 3.207], [8.281, 3.655, 8.444], [12.108, 2.903, 2.002], [3.07, 5.244, 7.666], [6.937, 4.814, 5.864], [0.469, 7.507, 11.092], [1.28, 6.251, 6.374], [3.726, 1.694, 3.898], [11.57, 3.535, 6.599], [3.802, 8.188, 1.228], [1.648, 10.853, 10.333], [9.17, 7.526, 5.913], [3.945, 10.675, 4.098], [3.115, 3.709, 4.758], [1.65, 2.952, 0.48], [2.712, 0.82, 0.545], [3.521, 5.178, 11.403], [8.304, 10.366, 8.422], [2.219, 0.323, 2.717], [10.929, 8.395, 2.101], [1.757, 12.295, 6.706], [8.331, 9.382, 4.811], [11.861, 5.691, 7.794], [10.776, 2.065, 0.295], [5.811, 11.206, 0.775], [3.826, 0.098, 5.535]]}}, "run_times": ["melt and quenches on learned NEPs in LAMMPS, and an anneal on PET-MAD-S 1.6, 6 runs (100 atoms): 4,105 to 5,860 s each on 4 vCPUs (AMD EPYC).", "r²SCAN+rVV10 relaxation in VASP, 6 runs (100 atoms): 435 to 1,562 s each on 16 vCPUs (AMD EPYC, Intel Xeon).", "r²SCAN response to a field in VASP (100 atoms): 1,707 s on 16 vCPUs (AMD EPYC).", "r²SCAN+rVV10 force constants in VASP (100 atoms): 844 s on 16 vCPUs (AMD EPYC).", "r²SCAN+rVV10 elastic constants in VASP, 6 runs (100 atoms): 801 to 1,387 s each on 16 vCPUs (AMD EPYC, Intel Xeon).", "HSE06 levels in VASP, 4 runs (100 atoms): 117 to 210 s each on 16 vCPUs (AMD EPYC, Intel Xeon).", "r²SCAN optical spectrum in VASP, 4 runs (100 atoms): 716 to 925 s each on 16 vCPUs (AMD EPYC).", "r²SCAN response to a field in VASP, with no result, 3 runs: 123 to 6,366 s each on 16 vCPUs (AMD EPYC)."]}